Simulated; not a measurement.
{"compound": "Al(C13H30N3S)(Me)2", "formula": "C15H36AlN3S", "g_per_mol": 317.5, "ligands_with_charges_guessed_from_their_bond_lengths": {"C13H30N3S": "CC(C)(C)N=S(C)(=NC(C)(C)C)[N-]C(C)(C)C, bound by 2 N", "Me": "[CH3-], bound by 1 C"}, "crystal": "The start is a measured structure (at 173 K, Bernhard Walfort et al., 2001, doi:10.1021/ic0105009; COD 4320428). Some of its sites were disordered, and only one of each was kept. As it's used here, it's in P2_1/c and is made of molecules, with 8 C15H36AlN3S in a primitive cell.", "method": "Plane-wave PAW DFT in VASP 6.6.1, at 520 eV, without spin–orbit coupling. rev-vdW-DF2 relaxed the crystal, with its cell and in its starting symmetry unless a mode at Γ proved clearly unstable, and the free molecule. r²SCAN-D4, r²SCAN+rVV10 and, in all but the dearest crystals, PBE0-D4 are single points on those structures. The compound is taken to stay this crystal and to evaporate whole: melting, other crystal forms, the loss of a ligand and decomposition weren't calculated, so a value doesn't show that it can be sublimed. Each molecule is in a cube that keeps it over 9 Å from its images, with a dipole correction. The crystal's k-mesh is 2×1×1 for its energies, in a primitive cell of 10.5×16.3×23.1 Å, and repeats over at least 10.5 Å for its relaxation. PBE0's exact exchange is cut off at 7 Å in both phases. No larger or smaller molecule was tried in the vapour. Its vibrations weren't calculated, so it has no vapour pressure, and the crystal's stability is untested.", "known_errors": ["In a check against measurements, rev-vdW-DF2 met our marks for enthalpies and temperatures, but missed our mark for changes between like compounds. They're mostly halides, carbonyls, cyclopentadienyls and β-diketonates, with no amide or alkoxide. Some vibrations, single points and gases' shapes were redone after its first scores.", "On 69 measured crystals the enthalpy's mean error was 13% in rev-vdW-DF2, 13% in r²SCAN-D4, 19% in r²SCAN+rVV10 and 11% in PBE0-D4, with biases of +8%, +3%, +17% and +3%. Part of that is the measurements', as two of one compound differ by 13% on average, in the 39 that have several. In rev-vdW-DF2 the change between 92 like pairs was off by 14 kJ/mol (81% of its mean size), with the right sign in 40 of the 53 changes of 10 kJ/mol or more.", "On 29, the kelvins at which a measured pressure is reached were off by 8%, 12%, 8% and 12%, in that order of methods, and the pressures by a mean 1.0, 1.6, 1.0 and 1.7 powers of ten. For the 16 metal-organics, hypothetical packings included, log10 of the calculated pressure over the measured one averaged +1.2, +1.9, +0.1 and +2.4, and 9 M(acac)3's entropies of sublimation were 12 to 20% too high, which r²SCAN+rVV10's high enthalpies offset.", "Hypothetical packings were off by 24% in 25 enthalpies and 15% in 6 temperatures, in rev-vdW-DF2. The worst temperature, ZrBr4's, was off by -44%.", "A second DFT program, our DFT code, repeated 44 early crystals' static energies on the same structures. It differed by a mean 1.5% in r²SCAN+rVV10, but was always lower in rev-vdW-DF2: by 4 to 7% for compounds with carbon, and by up to 18% for halides.", "In small crystals, 680 eV (six tested) or finer grids (five) moved the static energies by 0.6% at most. Another 3 Å on the least vacuum and the mesh's least repeat (eleven) moved them by up to 0.3%, or 2% in SbI3. A larger cell for the vibrations moved six crystals' entropies by up to 1.6%, and their lowest optical modes by up to 7%, but in 39 whose first cell had forces of over 0.04 eV/Å it moved the entropy by up to 6%, and in 17 of those a low mode by 10 to 58%. ", "For a random 30 early molecules of over 35 atoms, a longer search of the gas's shapes, from another seed, gained at most 0.6 kJ/mol (0.3% of the static energy). "], "spin": {"net_unpaired_electrons": "0", "about": "No other spin of the crystal's own molecule was calculated."}, "sublimation": [{"change": "Al(C13H30N3S)(Me)2, crystal → Al(C13H30N3S)(Me)2, gas", "static_energy_kJ_per_mol": {"rev-vdW-DF2": 112.0, "r²SCAN-D4": 98.6, "r²SCAN+rVV10": 113.2, "PBE0-D4": 94.7, "range": "18.5 kJ/mol, 18% of their mean size"}, "enthalpy_at_298_K_kJ_per_mol_guessed_as_2RT_less": {"rev-vdW-DF2": 107.1, "r²SCAN-D4": 93.6, "r²SCAN+rVV10": 108.2, "PBE0-D4": 89.7, "range": "18.5 kJ/mol, 19% of their mean size"}}], "parts_of_the_first_static_energy_kJ_per_mol": {"parting_the_rigid_molecules_in_rev-vdW-DF2": 117.0, "their_relaxing_in_the_gas_in_rev-vdW-DF2": -5.0, "the_D4_term_of_r²SCAN-D4": 67.4, "the_D4_term_of_PBE0-D4": 103.2}, "in_rev-vdW-DF2": {"mean_bonds_Å": {"measured": {"Al–N": 1.91, "Al–C": 1.963}, "relaxed_crystal": {"Al–N": 1.93, "Al–C": 1.98}, "gas": {"Al–N": 1.932, "Al–C": 1.978}}, "crystal": {"density_g_per_cm3": 1.065, "short_contacts_between_molecules_Å": {"N···H": 2.39, "H···H": 2.01, "C···H": 2.75}, "space_group": "P2_1/c", "hall_symbol": "-P 2ybc", "cell_Å_and_degrees": [10.501, 16.31, 23.145, 90.0, 92.895, 90.0], "fractional_sites": "S 0.9128 0.6392 0.6625; S 0.5981 0.6231 0.8357; Al 0.1253 0.5980 0.6117; Al 0.3895 0.6658 0.8893; N 0.7696 0.6521 0.6531; N 0.9814 0.5525 0.6498; N 0.0144 0.6891 0.6258; N 0.7407 0.6064 0.8446; N 0.5347 0.7101 0.8517; N 0.4929 0.5731 0.8705; C 0.7667 0.6521 0.5425; C 0.6262 0.5587 0.5958; C 0.5905 0.7101 0.5995; C 0.9838 0.4060 0.6373; C 0.8308 0.4645 0.7057; C 0.0647 0.4668 0.7316; C 0.0850 0.7965 0.5644; C 0.1277 0.8072 0.6715; C 0.9056 0.8276 0.6282; C 0.6924 0.6429 0.5977; C 0.9632 0.4744 0.6815; C 0.0302 0.7793 0.6235; C 0.1480 0.5692 0.5300; C 0.2835 0.6005 0.6625; C 0.9361 0.6660 0.7375; C 0.8912 0.6947 0.9015; C 0.9148 0.5423 0.8988; C 0.7430 0.6062 0.9550; C 0.6843 0.7957 0.7934; C 0.5744 0.8517 0.8785; C 0.4485 0.8175 0.7867; C 0.3705 0.4636 0.8177; C 0.4070 0.4628 0.9247; C 0.5886 0.4315 0.8627; C 0.8182 0.6130 0.9001; C 0.5624 0.7919 0.8272; C 0.4679 0.4837 0.8677; C 0.2276 0.6728 0.8413; C 0.3783 0.6902 0.9724; C 0.5735 0.6022 0.7599; H 0.8108 0.7129 0.5392; H 0.6999 0.6438 0.5046; H 0.8421 0.6054 0.5404; H 0.6953 0.5092 0.5891; H 0.5540 0.5567 0.5594; H 0.5775 0.5472 0.6360; H 0.5377 0.7046 0.6393; H 0.5221 0.7059 0.5620; H 0.6352 0.7712 0.5995; H 0.9115 0.4092 0.6012; H 0.9779 0.3454 0.6582; H 0.0787 0.4112 0.6192; H 0.8140 0.5090 0.7403; H 0.8243 0.4029 0.7247; H 0.7546 0.4707 0.6718; H 0.1611 0.4740 0.7158; H 0.0585 0.4063 0.7525; H 0.0514 0.5139 0.7649; H 0.1782 0.7663 0.5609; H 0.0987 0.8628 0.5581; H 0.0201 0.7731 0.5294; H 0.0931 0.7952 0.7149; H 0.1461 0.8735 0.6681; H 0.2186 0.7744 0.6680; H 0.8371 0.8133 0.5921; H 0.9267 0.8938 0.6267; H 0.8586 0.8151 0.6687; H 0.0579 0.5675 0.5034; H 0.1941 0.5087 0.5258; H 0.2113 0.6142 0.5099; H 0.3512 0.6466 0.6472; H 0.3348 0.5413 0.6634; H 0.2636 0.6161 0.7076; H 0.9108 0.7309 0.7420; H 0.0374 0.6563 0.7498; H 0.8738 0.6290 0.7641; H 0.9407 0.7038 0.8613; H 0.9638 0.6950 0.9377; H 0.8264 0.7467 0.9077; H 0.8648 0.4830 0.8981; H 0.9815 0.5443 0.9372; H 0.9704 0.5462 0.8597; H 0.6737 0.6566 0.9579; H 0.8100 0.6096 0.9933; H 0.6908 0.5479 0.9568; H 0.7019 0.8600 0.7819; H 0.6754 0.7605 0.7528; H 0.7676 0.7732 0.8192; H 0.5858 0.9152 0.8633; H 0.6576 0.8359 0.9073; H 0.4887 0.8492 0.9042; H 0.3594 0.8170 0.8098; H 0.4368 0.7754 0.7495; H 0.4627 0.8799 0.7699; H 0.2828 0.4997 0.8219; H 0.3453 0.3980 0.8185; H 0.4076 0.4773 0.7751; H 0.4742 0.4746 0.9617; H 0.3796 0.3977 0.9255; H 0.3202 0.4997 0.9300; H 0.6390 0.4452 0.8232; H 0.5621 0.3661 0.8616; H 0.6557 0.4412 0.9001; H 0.2438 0.6651 0.7949; H 0.1794 0.7324 0.8465; H 0.1589 0.6253 0.8534; H 0.3107 0.6483 0.9927; H 0.3427 0.7530 0.9798; H 0.4705 0.6841 0.9970; H 0.6412 0.6370 0.7347; H 0.5901 0.5364 0.7532; H 0.4741 0.6180 0.7475"}, "gas": {"Al(C13H30N3S)(Me)2": {"search": "The learned potential OrbMol-v2 relaxed 32 shaken starts, with any groups turned, and no other isomer tried. DFT relaxed the shape that it has in the crystal's start, and the potential's lowest. They ended within 0.3 kJ/mol.", "ligand_atoms_at_bonding_distance": "Al has 2 C and 2 N", "dipole_D": 2.67, "structure_Å": "S 0.515 0.477 -0.349; Al -1.412 -1.356 -0.615; N 1.342 1.299 0.625; N 0.495 -1.139 -0.400; N -1.103 0.541 -0.419; C 0.089 0.564 2.712; C 2.600 0.711 2.635; C 1.243 2.790 2.530; C 1.586 -2.781 1.069; C 3.008 -1.430 -0.519; C 1.415 -3.138 -1.399; C -3.327 1.379 -0.144; C -2.077 1.957 -2.229; C -1.437 3.007 -0.033; C 1.286 1.312 2.108; C 1.635 -2.082 -0.301; C -1.941 1.728 -0.711; C -2.327 -2.251 0.889; C -1.964 -1.865 -2.448; C 1.194 1.085 -1.904; H -0.865 0.998 2.377; H 0.129 0.625 3.811; H 0.092 -0.499 2.428; H 2.681 -0.357 2.392; H 2.656 0.817 3.730; H 3.460 1.232 2.189; H 2.089 3.335 2.083; H 1.310 2.875 3.626; H 0.313 3.273 2.201; H 1.755 -2.067 1.887; H 2.356 -3.567 1.132; H 0.601 -3.246 1.224; H 3.119 -1.083 -1.557; H 3.794 -2.179 -0.337; H 3.177 -0.582 0.158; H 0.451 -3.654 -1.261; H 2.214 -3.895 -1.369; H 1.410 -2.667 -2.394; H -3.739 0.483 -0.635; H -4.029 2.210 -0.312; H -3.264 1.181 0.937; H -1.132 2.296 -2.679; H -2.835 2.731 -2.429; H -2.387 1.029 -2.733; H -1.437 2.892 1.060; H -2.104 3.845 -0.291; H -0.416 3.272 -0.347; H -2.009 -1.863 1.871; H -2.143 -3.340 0.894; H -3.423 -2.128 0.830; H -3.009 -1.578 -2.662; H -1.911 -2.958 -2.602; H -1.337 -1.402 -3.231; H 0.995 2.162 -1.974; H 0.701 0.531 -2.713; H 2.275 0.912 -1.896"}}}, "run_times": ["r²SCAN single point on a molecule, to choose its spin, in VASP (56 atoms): 71 s on 16 vCPUs (AMD EPYC).", "rev-vdW-DF2 relaxation of a crystal and its cell in VASP (448 atoms): 5,207 s on 32 vCPUs (Intel Xeon).", "single points on a crystal, up to r²SCAN+rVV10, in VASP (448 atoms): 1,642 s on 32 vCPUs (AMD EPYC).", "single points on a crystal, up to PBE0, in VASP (448 atoms): 6,765 s on 32 vCPUs (AMD EPYC).", "rev-vdW-DF2 single point on a molecule in its crystal's shape, in VASP, 2 runs (56 atoms): 111 to 120 s each on 16 vCPUs (AMD EPYC, Intel Xeon).", "a search of a molecule's shapes, with the learned potential OrbMol-v2 (56 atoms): 203 s on 8 vCPUs (AMD EPYC).", "rev-vdW-DF2 relaxation of a molecule in VASP, 2 runs (56 atoms): 430 to 1,366 s each on 16 vCPUs (AMD EPYC).", "single points on a molecule, up to r²SCAN+rVV10, in VASP (56 atoms): 475 s on 16 vCPUs (AMD EPYC).", "single points on a molecule, up to PBE0, in VASP (56 atoms): 211 s on 16 vCPUs (AMD EPYC)."]}